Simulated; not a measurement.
{"fragment": "P", "formula": "P", "face": "Mo₃Si(110)", "about": "Part of a network of reactions for the thermal atomic layer deposition of Mo3Si on itself. The slab was cut from the crystal at rev-vdW-DF2's lattice (a = 4.891 Å), and is 6.7 Å thick, with its lowest 44% of atoms held and Si outermost. In rev-vdW-DF2 it had the lowest surface energy of 15 endings of 5 low-index faces that aren't polar, each in its smallest cell, at chemical potentials midway between those of the film's equilibria with its two neighbouring solids. In rev-vdW-DF2's tests of this slab with Cl, CO and an adatom, a finer k-mesh than the energies' moved an energy of adsorption by up to 0.008 eV (0.5%), a wider cell (where the site was the same) by 0.005 eV (0.3%), and more held layers by 0.05 eV (3.1%), where the percentages are of those energies' mean size.", "method": "Plane-wave PAW DFT. rev-vdW-DF2 made the structures and vibrations, from starts that learned potentials proposed, and r²SCAN+rVV10, optB88-vdW and RPBE are single points on those structures. optB88-vdW is close kin to rev-vdW-DF2, so their agreement shows little, and RPBE has no dispersion, so it binds large fragments too weakly. A star marks what is adsorbed. Each fragment is alone in its cell on a clean face, where a film that grows is crowded and rough. Energies are electronic, with no zero-point energy unless they say so. The slab is Mo48Si24, with its lowest 32 atoms held, in a cell of 1.35 nm² by 20 Å, with a dipole correction. Its k-mesh is 2×2 shifted for structures and 3×3 shifted for energies, which are extrapolated from a Gaussian smearing of 0.2 eV. Each energy had a search for lower electronic states. rev-vdW-DF2's also tested for a magnet, and the other methods have spin only where it found one. Free molecules and solids were relaxed in rev-vdW-DF2 too, in cells and meshes of their own, and each method has one cutoff for them and the slab. Atoms count as bonded within 1.22 times the sum of their covalent radii plus 0.1 Å, and hollows of different stacking aren't told apart. Wavenumbers are with the slab held still, so by the reduced mass the stretch of a bond to one of its atoms is too low, by up to about half where that atom is much the lighter.", "search": "The learned potential PET-MAD relaxed 32 starts, which were made by docking it at random sites. Another learned potential relaxed 48 more starts. DFT relaxed 2 of the proposed structures.", "known_errors": ["Against 9 binding energies of H, O and small molecules on Ru, Rh and Ir, derived from measurements, the mean absolute error was 0.33 eV (29% of the mean size) in rev-vdW-DF2, 0.49 (43%) in r²SCAN+rVV10, 0.33 (29%) in optB88-vdW and 0.29 (25%) in RPBE. In rev-vdW-DF2, all of them were too strong. RPBE's error is mostly that of NH₃ and two alkanes, which it binds too weakly or not at all. In rev-vdW-DF2, 7 differences between them of over 0.2 eV (0.61 on average) were 25% off, and 100% had the right sign. So rev-vdW-DF2 missed our pass mark (0.2 eV and 25%, with differences under 50% off and 85% right in sign). Trends between faces are barely tested. No measured case had a halogen, a precursor or a large ligand, or was on Mo or a compound.", "No measured case had B, Si, P, a bare cluster or a C–C scission, and the error in an energy of formation grows with each atom.", "A random 75 early fragments were searched again, about three times as hard and from another seed. In rev-vdW-DF2 that found a state over 0.1 eV lower (3% of a mean formation energy) in 6 of them, by at most 0.8 eV. The larger ones among them had had about 50 to 65 starts on PET-MAD, where later ones have 112."], "formation_energy_eV": {"reaction": "PH3(g) → P* + 1.5 H2(g)", "rev-vdW-DF2": -1.32, "r²SCAN+rVV10": -1.3, "optB88-vdW": -1.25, "RPBE": -0.97, "range": "0.35 eV, 29% of their mean size (0.07 eV without RPBE)", "signs": "agree"}, "in_rev-vdW-DF2": {"bonded": "P to 2 Mo and 2 Si", "bonds_to_the_slab_Å": {"P1–Si(s)": [2.45, 2.46], "P1–Mo(s)": [2.49, 2.49]}, "bader_charge_e": -0.66, "work_function_eV": {"clean": 4.7, "with_it": 4.84}, "d_band_centre_of_the_bonded_atoms_when_clean_eV": -0.28, "largest_move_of_a_slab_atom_Å": 0.07, "wavenumbers_cm-1": "86 188 319", "poses_and_their_eV_above_it_on_the_structures_mesh": [["P to 2 Mo and 2 Si", 0.0], ["P to 3 Mo and 1 Si", 0.3]], "structure_Å": "P1 0.00 0.00 1.34; Mo(s) -1.58 -0.13 -0.58; Mo(s) 1.58 0.13 -0.58; Si(s) 0.07 -2.08 0.04; Si(s) -0.07 2.08 0.04"}, "run_times": ["a search for a fragment's poses with the learned potential PET-MAD (73 atoms): 57 s on 16 vCPUs (AMD EPYC).", "relaxations with a learned potential, and not DFT (73 atoms): 5 s on one shared H100.", "rev-vdW-DF2 relaxation of a slab, 3 runs (72 to 73 atoms): 31 to 70 s each on 16 vCPUs (AMD EPYC).", "rev-vdW-DF2 single point on a slab, with a search for lower electronic states, 3 runs (72 to 73 atoms): 20 to 358 s each on 16 vCPUs (AMD EPYC).", "r²SCAN+rVV10 single point on a slab, with a search for lower electronic states, 2 runs (72 to 73 atoms): 105 s each on 16 vCPUs (AMD EPYC).", "optB88-vdW single point on a slab, with a search for lower electronic states, 2 runs (72 to 73 atoms): 32 to 49 s each on 16 vCPUs (AMD EPYC).", "RPBE single point on a slab, with a search for lower electronic states, 2 runs (72 to 73 atoms): 25 to 42 s each on 16 vCPUs (AMD EPYC).", "rev-vdW-DF2 force constants of an adsorbate by finite differences in the DFT code (73 atoms): 65 s on 16 vCPUs (AMD EPYC)."]}